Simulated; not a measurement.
{"material": "amorphous SiO₂/largely crystalline HfO₂ with an oxide layer of La, at 3.6×10¹⁴ cations/cm²", "family": "thinner and thicker dipole layers between amorphous silica and largely crystalline hafnia", "design": {"dopant": "La", "codopant": null, "share": 50, "cations": 4}, "added_cations_1e14_per_cm2": {"La": 3.63}, "method": "Learned potentials made this structure. NEP89 quenched the two films, and PET-MAD relaxed them, and then, with every mass set to 25 u, melted the middle of the stack at 5000 K, held it at 3200 K for 4.5 ps, cooled it to 1400 K in 9 ps and then to 100 K, and relaxed it. r²SCAN at 500 eV (PAW, Γ point, dipole correction) then relaxed it for up to 12 steps, towards 0.12 eV/Å. Atoms tagged 0 stayed where the potentials put them, and those tagged 2 moved as one body. The undoped stacks' and crystalline oxides' values were calculated beforehand in the DFT code, with the same PAW files. A threshold shift is the vacuum step of a blank, which is the same stack with a layer of HfO₂, less this stack's. The blank's layer has as many cations as this one. What HSE06 adds to the blank is taken from a blank with eight. No cell was tested for whether bonds still join the silica to the hafnia.", "check_against_measurements": "At this dose the method failed its check. With La, Al and Y, mean shifts from the blank were 0.165 V off, where predicting no shift gives 0.166, though the three came out in the measured order. From the stack with no layer, which wasn't the check's zero, they were 0.05 V off. The measured values were interpolated or scaled from other doses, and the other elements and quantities are unchecked at this one. Measured with La alone, in other stacks: −55 mV for each 10¹⁴/cm² (Suarez-Segovia et al., IEEE Electron Device Letters), and −0.35 V from a cap of unknown dose (Sato et al., VLSI Symposium 2008).", "limits": "There is no silicon channel, gate metal or fixed charge, and the layer was put at the interface by hand. The potentials have no explicit long-range electrostatics. PET-MAD's energies favour large dipoles more than r²SCAN's do, so it probably exaggerates differences between layers. The slab's free faces can set its gap. The melt's height is fixed by an assumed volume for each oxide, which the added thickness mostly repeats.", "note": "This is one small glass. Its step scatters from glass to glass by 0.6 to 1.2 V, depending on the layer, so only the mean of many is a prediction. A state's shares are as the DFT code divides it among the atoms, and another division would give other shares.", "zero_of_the_shifts": "The blank only adds HfO₂ to HfO₂, which should shift nothing, yet its vacuum step lies 0.21 ± 0.05 V from that of the stack with no layer, for an unknown cause. So the zero of these shifts is unsure by about that much, and those from the blank were mostly more negative than the measured ones.", "threshold_shift_of_all_cells_V": {"mean": -0.358, "standard_error": 0.069, "cells": 128, "mean_from_the_stack_with_no_layer": -0.145}, "r2SCAN": {"vacuum_step_hafnia_less_silica_eV": -1.704, "slab_gap_eV": 4.44, "highest_filled_state_shares": {"Si": 0.02, "O": 0.94, "Hf": 0.01, "La": 0.03}, "lowest_empty_state_shares": {"Si": 0.0, "O": 0.4, "Hf": 0.59, "La": 0.01}, "threshold_shift_V": -0.103, "largest_force_left_eV_per_angstrom": 0.059, "dopants": {"La": {"effective_coordination_number": 4.8, "oxygen_bond_angstrom": 2.378, "share_of_its_oxygens_on_Si": 0.65, "share_of_its_oxygens_on_Hf": 0.47}}, "Si_O_Si_bridges": 43, "oxygens_on_one_Si": 10, "O_O_bonds": 0}, "structure_from_the_learned_potentials": {"cell_angstrom": [10.5, 10.5, 28.0], "elements": "Si O O Si O O Si O O O O O O O O O O O Si Si O Si O O O O Si Si O O Si O O Si Si O Si O Si Si O O O O Si Si O O O O O O O Si Si O O O Si Si Si O O Si O O O Si O O O Si O Hf Hf O Hf O O O Hf O O Hf O O O O O O Hf Hf Hf O O O O Hf O Hf Hf O O Hf Hf O O Hf O Hf Hf O Hf O Hf O Hf O O O O O Hf O O Hf O O O Hf O O O O O O O O O O O Hf O Hf La La O O La O O O O La", "tags": "1101100101110010011011110110010001000101000001111001001000110110100010101112221221122122211212112222111212211222211211112211221211212112212211121111111111", "positions_angstrom": [[4.078, 10.033, 11.548], [3.116, 6.552, 9.902], [6.627, 9.704, 5.422], [9.286, 2.035, 11.749], [8.36, 6.245, 12.169], [6.718, 4.893, 7.616], [4.509, 2.993, 8.329], [5.883, 2.926, 9.183], [7.6, 8.615, 7.714], [0.005, 0.929, 12.092], [5.799, 5.695, 11.764], [6.747, 9.836, 9.985], [5.556, 5.339, 5.278], [1.045, 4.351, 5.939], [3.986, 9.825, 9.924], [8.348, 3.036, 8.279], [1.243, 9.675, 5.553], [7.587, 4.715, 10.149], [1.647, 6.34, 10.649], [0.204, 8.68, 6.329], [4.287, 8.776, 12.503], [6.94, 0.051, 11.434], [2.7, 0.301, 12.018], [1.484, 6.764, 12.184], [4.457, 6.346, 7.398], [7.965, 1.29, 11.209], [5.275, 5.557, 13.311], [7.862, 9.688, 6.499], [9.864, 2.401, 6.242], [1.238, 4.775, 10.4], [4.021, 10.445, 8.438], [7.293, 3.114, 5.831], [2.915, 6.08, 5.305], [0.82, 3.314, 9.898], [3.371, 5.82, 8.461], [4.822, 3.277, 6.749], [7.117, 3.914, 8.859], [0.995, 9.957, 10.229], [1.555, 5.878, 6.195], [7.234, 6.028, 11.049], [3.652, 4.265, 8.878], [3.831, 10.454, 5.318], [1.917, 5.953, 7.776], [3.85, 1.557, 8.528], [6.113, 4.17, 6.277], [1.382, 0.699, 11.183], [7.082, 7.234, 9.957], [8.844, 2.757, 13.145], [5.404, 0.505, 11.847], [1.891, 1.73, 6.171], [5.171, 9.845, 7.457], [1.742, 2.105, 10.484], [8.015, 0.734, 6.987], [0.844, 2.901, 6.675], [8.288, 1.945, 14.529], [9.223, 9.119, 5.821], [2.683, 10.059, 7.603], [0.941, 3.118, 8.289], [0.154, 8.774, 9.509], [7.617, 8.624, 9.351], [2.395, 0.167, 6.116], [3.713, 5.68, 13.489], [9.162, 7.401, 15.108], [8.362, 2.306, 6.808], [0.589, 7.293, 9.881], [4.749, 7.971, 5.399], [0.517, 7.113, 5.938], [4.431, 6.442, 5.784], [9.106, 8.95, 9.93], [0.293, 8.938, 7.936], [9.875, 3.008, 10.613], [5.069, 9.499, 5.858], [1.398, 9.249, 14.579], [6.377, 2.03, 18.595], [1.069, 2.038, 18.455], [3.829, 9.151, 20.902], [4.947, 7.402, 21.191], [6.312, 0.399, 22.663], [5.335, 5.699, 17.016], [3.828, 5.656, 20.903], [4.944, 0.401, 21.188], [10.392, 3.94, 19.076], [4.073, 0.569, 14.953], [7.61, 9.145, 22.292], [3.829, 2.153, 20.901], [2.387, 3.649, 18.47], [9.08, 5.648, 20.903], [6.356, 2.145, 20.705], [8.754, 0.395, 22.714], [6.745, 1.441, 14.432], [9.329, 7.26, 17.133], [2.362, 9.149, 22.296], [1.257, 5.456, 18.604], [3.505, 3.903, 22.715], [6.135, 6.695, 14.152], [5.171, 3.985, 19.056], [8.754, 3.894, 22.712], [4.944, 3.904, 21.189], [8.759, 7.397, 22.72], [7.607, 2.144, 22.289], [2.689, 9.947, 15.842], [3.737, 8.198, 15.365], [0.221, 7.307, 18.951], [2.359, 2.151, 22.291], [5.002, 2.418, 14.915], [1.063, 3.902, 22.665], [9.081, 9.145, 20.902], [0.972, 9.303, 18.509], [9.197, 0.654, 14.749], [10.198, 7.397, 21.194], [10.194, 3.896, 21.189], [1.11, 9.14, 20.712], [7.609, 5.646, 22.292], [10.481, 0.437, 19.15], [6.624, 9.361, 18.588], [3.511, 7.404, 22.722], [3.968, 4.158, 17.314], [7.806, 7.596, 18.475], [0.037, 5.523, 16.975], [5.203, 0.382, 19.095], [6.358, 9.143, 20.708], [6.317, 7.397, 22.665], [4.289, 7.498, 17.238], [3.443, 3.523, 15.545], [6.313, 3.9, 22.663], [2.359, 5.652, 22.295], [2.71, 8.686, 17.665], [1.106, 2.145, 20.707], [7.66, 3.71, 18.599], [9.18, 3.886, 17.294], [6.357, 5.647, 20.707], [5.222, 7.381, 19.06], [1.107, 5.645, 20.709], [7.999, 5.603, 16.918], [7.601, 0.534, 18.191], [3.505, 0.403, 22.713], [9.078, 2.144, 20.899], [10.481, 2.457, 16.948], [1.068, 7.396, 22.67], [1.063, 0.401, 22.664], [10.266, 9.015, 17.025], [6.66, 5.649, 18.536], [5.772, 8.895, 16.858], [10.195, 0.396, 21.189], [2.098, 6.829, 14.266], [8.111, 5.429, 14.263], [7.517, 9.59, 12.608], [5.803, 4.099, 13.921], [5.742, 9.132, 14.226], [8.333, 3.222, 15.557], [1.973, 0.531, 17.467], [2.823, 5.963, 17.414], [5.444, 2.582, 16.859], [9.718, 9.298, 13.737]]}, "structure_after_r2SCAN": {"cell_angstrom": [10.5, 10.5, 28.0], "elements": "Si O O Si O O Si O O O O O O O O O O O Si Si O Si O O O O Si Si O O Si O O Si Si O Si O Si Si O O O O Si Si O O O O O O O Si Si O O O Si Si Si O O Si O O O Si O O O Si O Hf Hf O Hf O O O Hf O O Hf O O O O O O Hf Hf Hf O O O O Hf O Hf Hf O O Hf Hf O O Hf O Hf Hf O Hf O Hf O Hf O O O O O Hf O O Hf O O O Hf O O O O O O O O O O O Hf O Hf La La O O La O O O O La", "tags": "1101100101110010011011110110010001000101000001111001001000110110100010101112221221122122211212112222111212211222211211112211221211212112212211121111111111", "positions_angstrom": [[4.169, 10.04, 11.538], [3.151, 6.581, 9.888], [6.627, 9.704, 5.422], [9.375, 2.057, 11.7], [8.433, 6.231, 12.131], [6.718, 4.893, 7.616], [4.509, 2.993, 8.329], [5.877, 2.942, 9.197], [7.6, 8.615, 7.714], [0.076, 0.926, 12.01], [5.858, 5.718, 11.702], [6.823, 9.897, 9.94], [5.556, 5.339, 5.278], [1.045, 4.351, 5.939], [4.048, 9.827, 9.921], [8.348, 3.036, 8.279], [1.243, 9.675, 5.553], [7.641, 4.728, 10.115], [1.7, 6.348, 10.65], [0.204, 8.68, 6.329], [4.399, 8.773, 12.469], [7.048, 0.106, 11.382], [2.787, 0.319, 11.985], [1.56, 6.776, 12.187], [4.457, 6.346, 7.398], [8.014, 1.388, 11.164], [5.414, 5.531, 13.258], [7.862, 9.688, 6.499], [9.864, 2.401, 6.242], [1.33, 4.775, 10.411], [4.021, 10.445, 8.438], [7.293, 3.114, 5.831], [2.915, 6.08, 5.305], [0.895, 3.328, 9.887], [3.371, 5.82, 8.461], [4.822, 3.277, 6.749], [7.117, 3.914, 8.859], [1.086, 9.908, 10.229], [1.555, 5.878, 6.195], [7.302, 6.038, 11.012], [3.652, 4.265, 8.878], [3.831, 10.454, 5.318], [1.917, 5.953, 7.776], [3.85, 1.557, 8.528], [6.113, 4.17, 6.277], [1.472, 0.693, 11.131], [7.133, 7.269, 9.961], [9.029, 2.764, 13.125], [5.508, 0.505, 11.85], [1.891, 1.73, 6.171], [5.171, 9.845, 7.457], [1.814, 2.101, 10.441], [8.015, 0.734, 6.987], [0.844, 2.901, 6.675], [8.548, 1.933, 14.51], [9.223, 9.119, 5.821], [2.683, 10.059, 7.603], [0.941, 3.118, 8.289], [0.197, 8.757, 9.505], [7.666, 8.648, 9.343], [2.395, 0.167, 6.116], [3.853, 5.588, 13.48], [9.476, 7.428, 14.98], [8.362, 2.306, 6.808], [0.608, 7.273, 9.892], [4.749, 7.971, 5.399], [0.517, 7.113, 5.938], [4.431, 6.442, 5.784], [9.157, 8.967, 9.924], [0.293, 8.938, 7.936], [9.949, 3.049, 10.588], [5.069, 9.499, 5.858], [1.677, 9.252, 14.41], [6.835, 2.077, 18.438], [1.524, 2.09, 18.296], [4.33, 9.21, 20.768], [5.447, 7.462, 21.057], [6.812, 0.459, 22.529], [5.774, 5.734, 16.898], [4.328, 5.715, 20.768], [5.445, 0.46, 21.054], [10.833, 4.004, 18.937], [4.328, 0.551, 14.838], [8.111, 9.204, 22.158], [4.33, 2.213, 20.766], [2.833, 3.71, 18.393], [9.58, 5.708, 20.769], [6.856, 2.205, 20.571], [9.255, 0.454, 22.58], [7.007, 1.434, 14.402], [9.774, 7.321, 16.983], [2.862, 9.209, 22.162], [1.69, 5.513, 18.469], [4.006, 3.962, 22.581], [6.266, 6.676, 14.098], [5.645, 4.046, 18.933], [9.255, 3.953, 22.578], [5.445, 3.963, 21.054], [9.26, 7.456, 22.586], [8.107, 2.204, 22.155], [2.952, 9.932, 15.706], [3.996, 8.205, 15.289], [0.656, 7.358, 18.844], [2.86, 2.211, 22.157], [5.255, 2.393, 14.824], [1.564, 3.961, 22.53], [9.582, 9.204, 20.768], [1.434, 9.352, 18.408], [9.46, 0.644, 14.718], [10.699, 7.456, 21.06], [10.695, 3.956, 21.055], [1.611, 9.199, 20.577], [8.11, 5.705, 22.158], [10.934, 0.5, 19.01], [7.033, 9.409, 18.419], [4.011, 7.463, 22.588], [4.396, 4.195, 17.219], [8.257, 7.687, 18.307], [0.493, 5.597, 16.815], [5.662, 0.442, 18.966], [6.858, 9.202, 20.573], [6.818, 7.456, 22.531], [4.703, 7.54, 17.11], [3.747, 3.493, 15.527], [6.814, 3.959, 22.529], [2.859, 5.711, 22.16], [3.183, 8.752, 17.635], [1.606, 2.204, 20.573], [8.121, 3.739, 18.469], [9.634, 3.935, 17.162], [6.858, 5.706, 20.572], [5.686, 7.449, 18.922], [1.608, 5.705, 20.575], [8.45, 5.647, 16.821], [8.026, 0.566, 17.999], [4.006, 0.462, 22.579], [9.579, 2.204, 20.765], [10.974, 2.552, 16.775], [1.568, 7.456, 22.536], [1.564, 0.461, 22.53], [10.847, 8.997, 16.834], [7.099, 5.692, 18.404], [6.175, 8.924, 16.684], [10.696, 0.455, 21.055], [2.281, 6.818, 14.252], [8.261, 5.44, 14.227], [7.707, 9.653, 12.519], [6.016, 4.087, 13.832], [5.97, 9.153, 14.108], [8.636, 3.206, 15.54], [2.403, 0.571, 17.347], [3.254, 6.011, 17.3], [5.814, 2.599, 16.749], [9.987, 9.331, 13.607]]}, "run_times": ["melt and quench of 2 cells with the learned potential PET-MAD, 64 runs (154 atoms): 1,943 to 4,357 s each on 4 vCPUs (AMD EPYC, Intel Xeon).", "r²SCAN relaxation, 128 runs (154 atoms): 103 to 865 s each on 16 vCPUs (AMD EPYC, Intel Xeon).", "HSE06 single point, 4 runs (154 atoms): 361 to 417 s each on 16 vCPUs (AMD EPYC)."]}